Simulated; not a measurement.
{"formula": "CsBa2Nb3O10", "space_group": "P4/mmm", "property": "phonon spectrum", "method": {"name": "harmonic phonons by finite displacements in r²SCAN", "program": "Our DFT code for the forces and phonopy 4.13 for the interpolation, with our own scripts for the force constants and sums", "known_error": "In our tests of r²SCAN, 11 of 136 crystals with a measured structure had an imaginary mode, and in 7 crystals whose lowest mode was at 20i to 73i cm⁻¹, VASP's lay within 9 cm⁻¹ of it."}, "notes": ["The force constants are from frozen waves at 8 distinct wavevectors, on a superlattice that is at least 11 Å across.", "The LO–TO splitting is from Born charges and ε∞ found by perturbation theory in our DFT code with r²SCAN.", "The zone's boundary is listed only where a wave doubles the cell.", "The dispersion's lines are in the reciprocal axes of the conventional cell, and run from Γ up to the wave that doubles the primitive cell. A point with * is interpolated, which is least sure for the lowest branches, and can make a real mode imaginary. At ζ = 0 the longitudinal modes have their shift for that direction.", "A negative frequency is an imaginary one.", "The remaining notes are on the crystal's structure and ground state.", "The gap in r²SCAN is typically 20 to 30% too narrow, by our tests."], "caution": "Some of these results are doubtful; see the notes after them.", "structure": {"cell": {"a": 3.977, "c": 15.78}, "sites": [["Cs", "1a", 0, 0, 0], ["Ba", "2g", 0, 0, 0.3566], ["Nb", "1d", 0.5, 0.5, 0.5], ["Nb", "2h", 0.5, 0.5, 0.2101], ["O", "2e", 0, 0.5, 0.5], ["O", "2h", 0.5, 0.5, 0.0991], ["O", "2h", 0.5, 0.5, 0.3755], ["O", "4i", 0, 0.5, 0.2349]], "relaxed_in": "r²SCAN", "starting_structure": "a measured one from the Crystallography Open Database"}, "values": {"has_imaginary_modes": true, "most_imaginary_frequency_cm-1": -59, "most_imaginary_at": "A", "highest_frequency_cm-1": 951, "optical_frequencies_at_gamma_cm-1": [44, 44, 50, 59, 59, 60, 60, 84, 102, 102, 110, 110, 125, 127, 127, 158, 167, 183, 183, 184, 184, 237, 237, 237, 237, 246, 246, 279, 298, 302, 319, 319, 403, 425, 454, 482, 482, 483, 483, 553, 553, 592, 659, 904, 951], "frequencies_at_zone_boundary_cm-1": {"A": [-59, 36, 73, 73, 110, 113, 117, 117, 122, 122, 130, 130, 147, 147, 158, 166, 177, 177, 183, 183, 225, 256, 256, 339, 339, 344, 344, 353, 353, 354, 354, 393, 393, 412, 417, 417, 434, 434, 451, 454, 477, 527, 574, 752, 768, 886, 894, 900], "M": [-59, 36, 73, 73, 110, 113, 117, 117, 122, 122, 130, 130, 147, 147, 153, 172, 177, 177, 183, 183, 225, 256, 256, 339, 339, 344, 344, 353, 353, 354, 354, 393, 393, 412, 417, 417, 434, 434, 451, 454, 476, 527, 574, 752, 768, 887, 893, 901], "Z": [18, 18, 34, 36, 36, 51, 59, 59, 63, 63, 93, 102, 102, 110, 110, 125, 127, 127, 157, 177, 183, 183, 184, 184, 236, 236, 237, 237, 246, 246, 279, 297, 302, 319, 319, 421, 453, 454, 482, 482, 483, 483, 553, 553, 659, 683, 947, 951], "X": [38, 40, 78, 79, 84, 86, 89, 98, 98, 101, 102, 109, 138, 141, 159, 168, 169, 190, 224, 226, 232, 242, 265, 279, 292, 296, 324, 325, 341, 344, 345, 346, 358, 364, 403, 409, 425, 429, 467, 472, 490, 531, 543, 703, 713, 839, 886, 898], "R": [38, 40, 76, 78, 84, 86, 95, 95, 101, 101, 102, 102, 142, 145, 158, 159, 168, 196, 220, 232, 232, 240, 265, 281, 287, 296, 324, 325, 341, 345, 346, 349, 358, 360, 405, 408, 425, 429, 467, 472, 491, 531, 542, 703, 713, 839, 886, 898]}, "dispersion_cm-1": {"(ζ, 0, 0)": {"ζ = 0": [0, 0, 0, 44, 44, 50, 59, 59, 60, 82, 84, 102, 110, 110, 125, 127, 127, 149, 158, 167, 183, 183, 184, 235, 237, 237, 237, 245, 246, 279, 297, 302, 319, 319, 403, 407, 425, 454, 482, 483, 483, 520, 553, 592, 659, 741, 904, 951], "ζ = 1/12*": [-18, 26, 40, 40, 42, 46, 65, 71, 72, 73, 107, 111, 111, 118, 129, 131, 136, 157, 163, 184, 193, 193, 235, 237, 237, 238, 239, 244, 248, 273, 298, 302, 320, 331, 397, 405, 424, 450, 481, 482, 504, 530, 554, 593, 663, 754, 902, 945], "ζ = 1/4*": [38, 40, 56, 59, 70, 72, 75, 83, 93, 109, 112, 121, 137, 148, 150, 159, 167, 187, 198, 226, 227, 231, 236, 246, 257, 262, 263, 275, 301, 310, 324, 326, 327, 353, 381, 394, 439, 453, 469, 469, 528, 547, 552, 652, 697, 809, 892, 919], "ζ = 1/2": [38, 40, 78, 79, 84, 86, 89, 98, 98, 101, 102, 109, 138, 141, 159, 168, 169, 190, 224, 226, 232, 242, 265, 279, 292, 296, 324, 325, 341, 344, 345, 346, 358, 364, 403, 409, 425, 429, 467, 472, 490, 531, 543, 703, 713, 839, 886, 898]}, "(ζ, ζ, 0)": {"ζ = 0": [0, 0, 0, 44, 44, 50, 59, 59, 60, 82, 84, 102, 110, 110, 125, 127, 127, 149, 158, 167, 183, 183, 184, 235, 237, 237, 237, 245, 246, 279, 297, 302, 319, 319, 403, 407, 425, 454, 482, 483, 483, 520, 553, 592, 659, 741, 904, 951], "ζ = 1/4": [40, 59, 63, 81, 86, 92, 97, 102, 110, 128, 142, 146, 147, 153, 154, 175, 181, 206, 222, 225, 232, 239, 256, 261, 267, 278, 288, 294, 311, 326, 329, 335, 343, 385, 403, 405, 441, 448, 462, 463, 512, 544, 576, 707, 733, 843, 890, 908], "ζ = 1/2": [-59, 36, 73, 73, 110, 113, 117, 117, 122, 122, 130, 130, 147, 147, 153, 172, 177, 177, 183, 183, 225, 256, 256, 339, 339, 344, 344, 353, 353, 354, 354, 393, 393, 412, 417, 417, 434, 434, 451, 454, 476, 527, 574, 752, 768, 887, 893, 901]}, "(0, 0, ζ)": {"ζ = 0": [0, 0, 0, 44, 44, 59, 59, 60, 60, 72, 84, 102, 102, 110, 110, 125, 127, 127, 158, 177, 183, 183, 184, 184, 237, 237, 237, 237, 246, 246, 279, 297, 302, 319, 319, 421, 453, 454, 482, 482, 483, 483, 553, 553, 659, 683, 947, 951], "ζ = 1/4*": [12, 12, 21, 40, 40, 59, 59, 62, 62, 62, 89, 102, 102, 110, 110, 125, 127, 127, 157, 177, 183, 183, 184, 184, 237, 237, 237, 237, 246, 246, 279, 297, 302, 319, 319, 421, 453, 454, 482, 482, 483, 483, 553, 553, 659, 683, 947, 951], "ζ = 1/2": [18, 18, 34, 36, 36, 51, 59, 59, 63, 63, 93, 102, 102, 110, 110, 125, 127, 127, 157, 177, 183, 183, 184, 184, 236, 236, 237, 237, 246, 246, 279, 297, 302, 319, 319, 421, 453, 454, 482, 482, 483, 483, 553, 553, 659, 683, 947, 951]}}, "density_of_states": {"bin_width_cm-1": 50, "percent_of_modes": [4, 10, 15, 9, 10, 8, 11, 5, 7, 5, 4, 2, 0, 1, 2, 1, 1, 3, 2, 0], "percent_imaginary": 0.1}, "mean_frequency_cm-1": null, "zero_point_energy_meV_per_atom": null, "vibrational_entropy_J_per_K_mol_atoms": null, "isochoric_heat_capacity_J_per_K_mol_atoms": null}, "ground_state": {"method": "r²SCAN", "program": "our DFT code", "energy_above_hull_meV_per_atom": 0, "magnetic_order": "none"}, "notes_on_the_results": {"notes": ["There are imaginary modes at 2 of the 8 wavevectors that were calculated. The lowest calculated mode is 59i cm⁻¹ at A. It has 100% of its kinetic energy on O, and moves the atoms mostly perpendicular to c. O moves furthest. So the crystal would distort at 0 K, unless zero-point motion prevents it. Heat can make such a structure stable, which harmonic phonons can't show.", "The optical frequencies at Γ are without the shift of the longitudinal modes, which takes none above the highest.", "The sums over the modes don't count as values, since they need every mode to be real. With every imaginary mode, which is 0.1% of all, taken as a real one of the same size, the sums over the zone give a mean frequency of 311 cm⁻¹, a zero-point energy of 57.8 meV per atom, and at 298 K an entropy of 24.4 and a heat capacity of 20.1 J/(K·mol of atoms)."]}, "run_times": {"this_property": ["Our DFT code, r²SCAN single point (16 atoms, 128 k-points): 22 s on 4 vCPUs (AMD EPYC).", "Our DFT code, r²SCAN single point, 66 runs: from 8 s (16 atoms, 128 k-points) to 81 s (64 atoms, 32 k-points) on 16 vCPUs, summing to 32 min.", "Our DFT code, r²SCAN DFPT permittivity and Born charges with their ground state (16 atoms, 64 k-points, further k-points of its own for the field's response): 18 s on 16 vCPUs (AMD EPYC).", "phonopy, phonon spectrum and thermal properties from given force constants (16 atoms): 3 s on 4 vCPUs (AMD EPYC).", "phonopy, phonon density of states from given force constants (16 atoms): 2 s on 4 vCPUs (AMD EPYC).", "phonopy, phonon dispersion from given force constants (16 atoms): 1 s on 4 vCPUs (Intel Xeon).", "Together these used 8.5 vCPU-hours."]}}